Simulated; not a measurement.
{"formula": "CaPt3P", "space_group": "I4mm", "property": "orbital make-up of the electronic states", "method": {"name": "r²SCAN, with Löwdin's projections of the states", "program": "our DFT code", "known_error": "In our tests on 61 crystals, our DFT code and VASP agreed within 0.05 eV on a centre and 1 point on a share nine times in ten, but another choice of orbitals often changes a share by 10 to 60% of itself, and typically moves a centre by 0.1 eV, or by 0.3 for an early metal's d and 0.7 for a metal's p."}, "notes": ["Our DFT code projects the states on free atoms' orbitals, made orthogonal by Löwdin's method, and our own script averages over energy, so counts and shares are approximate.", "A shell's centre is the mean energy of the middle 80% of its filled states, over all its element's atoms, and its marks are the means around their 10% and 90% points. Its count includes its share of the bonds, so a formally empty shell has one too.", "Energies are from the Fermi level, and states are counted down to −12 eV, or −17 for P 3p. A shell may have gaps between its marks, so its centre is a mean and needn't be a level. Weight in a distant band can pull a mark far out, and the centre too.", "Densities of states are of both spins, and are converged to about 5%, except beside narrow peaks and in dips. Those at the Fermi level are averaged over about 0.1 eV, so beside a steep edge they take in its tail.", "The rest of the states lies in shells that aren't named, such as most elements' outer s, or in no orbital, as between the atoms. Most metals' empty p shells aren't projected on, so their neighbours' counts and shares take in part of that weight.", "The empty d shell of Ca is projected on for the shares, and not for the counts.", "The d shell of Ca is wide enough to take in part of the neighbours' states, so its weight at the Fermi level can be too high.", "These states are calculated without spin–orbit coupling, which would split Pt 5d."], "caution": "The crystal's structure or ground state is in some doubt; see the notes after the results.", "values": {"filled_shells": {"Pt 5d": {"electrons_per_atom": 9.0, "centre_eV": -3.8, "lower_mark_eV": -6.2, "upper_mark_eV": -1.8}, "P 3p": {"electrons_per_atom": 3.6, "centre_eV": -5.83, "lower_mark_eV": -7.8, "upper_mark_eV": -1.3}}, "states_at_the_fermi_level_per_eV_per_atom": 0.67, "mean_states_per_eV_per_atom_in_ranges_from_the_fermi_level": {"−1.5 to 0 eV": 0.32, "−0.3 to 0 eV": 0.5, "0 to 0.3 eV": 0.53, "0 to 1.5 eV": 0.43}, "shares_at_the_fermi_level_percent": {"Pt 5d": 43, "P 3p": 17, "Ca 3d": 12, "the rest": 28}, "states_at_the_fermi_level_per_eV_per_atom_of_its_element": {"Ca 3d": 0.41, "Pt 5d": 0.48, "P 3p": 0.57}}, "structure": {"cell": {"a": 4.011, "c": 10.824}, "sites": [["Ca", "2a", 0, 0, 0], ["Pt", "2a", 0, 0, 0.4219], ["Pt", "4b", 0, 0.5, 0.2408], ["P", "2a", 0, 0, 0.6257]], "relaxed_in": "r²SCAN", "starting_structure": "a calculated one from the Alexandria database"}, "ground_state": {"method": "r²SCAN", "program": "our DFT code", "energy_above_hull_meV_per_atom": 20, "magnetic_order": "none"}, "notes_on_the_results": {"notes": ["Within 1.5 eV of the Fermi level the density of states, per eV and atom and averaged over about 0.1 eV, is highest (0.68) at the lower end of that range. Within 1.5 eV of the Fermi level it is lowest (0.20) at −0.65 eV.", "The remaining notes are on the crystal's structure and ground state.", "The crystal lies 20 meV per atom above another structure of this formula, one built by analogy with a form of EuPt₃P, in space group P4/nmm."]}, "run_times": {"this_property": ["Our DFT code, r²SCAN single point with density of states, 2 runs (5 atoms, 10×10×10 k-mesh, 18×18×18 k-mesh for the density of states): 28 to 39 s each on 16 vCPUs (Intel Xeon).", "Of these, the runs added for the analysis of the shells (methods run: r²SCAN) used 7.5 vCPU-minutes.", "Of these, the runs added for the analysis of the Fermi level (methods run: r²SCAN) used 10 vCPU-minutes.", "A calculation may also rest on runs that weren't added for it."]}}